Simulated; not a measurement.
{"formula": "Cs2PtBr6", "space_group": "Fm-3m", "property": "dielectric response", "method": {"name": "r²SCAN perturbation theory for the field, and r²SCAN+rVV10 finite displacements for the vibrations, at 0 K", "program": "dft", "known_error": "In our tests against measurements, in r²SCAN, electronic permittivities under 5, in transition metals' compounds, were typically 10% off (4 crystals), and static ones under 20 were 4% off (85, mostly measured at room temperature)."}, "notes": ["In our tests on crystals that have gaps under 1.5 eV and no Pb or Bi, the electronic permittivity was up to 40% off.", "The indices and the reflectance, at normal incidence, hold well below the gap and above the vibrations, and the polarisability is by Clausius and Mossotti's relation.", "Tensors have x along a and y in the plane of a and b, and a Born tensor is that of the atom at its site's listed position, with a row for each direction of the field.", "The listed frequencies are harmonic, at Γ and transverse, with each degenerate set given once. Stability away from Γ wasn't calculated.", "The values leave out spin–orbit coupling.", "The remaining notes are on the crystal's structure and ground state.", "In our tests on compounds of Rh, Ir, Pd, Pt or Au with oxygen or a halogen, the gap in r²SCAN+rVV10 was typically 30 to 50% narrower than HSE06's, which may itself be too wide."], "caution": "Some of these results are doubtful; see the notes after them.", "values": {"static_permittivity": 5.61, "electronic_permittivity": 3.84, "ionic_permittivity": 1.78, "refractive_index": 1.96, "principal_refractive_indices": [1.959, 1.959, 1.959], "birefringence": 0.0, "reflectance_below_the_gap": 0.105, "electronic_polarisability_Å3_per_formula_unit": 34.4, "static_permittivity_tensor": [[5.61, 0, 0], [0, 5.61, 0], [0, 0, 5.61]], "electronic_permittivity_tensor": [[3.84, 0, 0], [0, 3.84, 0], [0, 0, 3.84]], "born_charges_e": [{"site": "Cs", "mean": 1.31}, {"site": "Pt", "mean": 1.21}, {"site": "Br", "mean": -0.64, "tensor": [[-1.45, 0, 0], [0, -0.23, 0], [0, 0, -0.23]]}], "infrared_active_frequencies_cm-1": [62, 123, 228], "permittivity_that_each_adds": [1.62, 0.0, 0.16], "other_optical_frequencies_cm-1": [50, 51, 95, 111, 184, 205], "highest_polar_longitudinal_frequency_cm-1": 233}, "structure": {"cell": {"a": 10.586}, "sites": [["Cs", "8c", 0.25, 0.25, 0.25], ["Pt", "4a", 0, 0, 0], ["Br", "24e", 0.2353, 0, 0]], "relaxed_in": "r²SCAN+rVV10", "starting_structure": "a calculated one from the Materials Project"}, "measured": ["The measured refractive index is 1.972, on a powder (Swanson et al., NBS Circular 539, 1959).", "An index that is measured with visible or near-infrared light lies above its long-wavelength limit, and the more so the nearer the light is to the gap."], "ground_state": {"method": "r²SCAN+rVV10", "program": "dft", "energy_above_hull_meV_per_atom": 0, "magnetic_order": "none"}, "notes_on_the_results": {"notes": ["The least direct gap is only 1.48 eV in r²SCAN+rVV10, whose gaps are usually too narrow, so the electronic permittivity and the figures that grow with it may be too large. In our tests r²SCAN's ε∞ was 7% above measurement in GaAs, but 29% in Cu₂O, whose band edge has d states.", "Of the 1.78 that the ions add to the mean permittivity, 1.62 comes from the vibration at 62 cm⁻¹ (kinetic energy 68% Cs, 18% Br and 15% Pt) and 0.16 from that at 228 cm⁻¹ (53% Pt and 47% Br). The polar vibrations' mean frequency, weighted by what each adds and taken over inverse squares, is 65 cm⁻¹.", "The lowest optical vibration's kinetic energy is 100% Br, and the highest one's 53% Pt and 47% Br.", "The structure's symmetry forbids piezoelectricity."]}, "run_times": {"this_property": ["r²SCAN+rVV10 finite-difference Γ-point phonons with their ground state (9 atoms, 5×5×5 k-mesh): 22 s on 16 vCPUs (AMD EPYC).", "r²SCAN DFPT permittivity and Born charges with their ground state (9 atoms, 5×5×5 k-mesh, further k-points of its own for the field's response): 10 s on 16 vCPUs (AMD EPYC).", "Together these used 8.5 vCPU-minutes."]}}